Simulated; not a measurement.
{"material": "amorphous Si₈₁Mg₁₉ oxide", "family": "silicate glasses and oxynitrides", "design": {"base": "Si", "second": "Mg", "second_percent": 19, "third": null, "third_percent": 0, "fourth": null, "fourth_percent": 0, "nitrogen": 0}, "nominal_atomic_percent": {"Mg": 6.76, "O": 64.41, "Si": 28.83}, "method": "One cell of this glass, which learned potentials quenched from the melt and DFT then relaxed. One cell's values scatter about the glass's. Springs kept the hot anions from pairing. So fast a quench leaves more disorder than a real glass has, and the composition may really crystallise or unmix. VASP then calculated the cells in r²SCAN+rVV10 at one k-point, without spin. A cell counts as relaxed if no force is over 0.15 eV/Å. A learned potential proposes how the ions follow a strain or a field, and directions in which it slides are pinned. That can leave one cell's modulus a fifth too high. The moduli are Voigt's averages, an upper bound. Neighbours are counted within 1.32 times the cation's usual distance to its three nearest anions, and their means are over the cations. The mean bond length averages each kind of bond's median. The formation energy is from the elements' crystals and molecules, whose runs had their own cutoff and k-meshes, with no correction. The electrons' responses are plain r²SCAN's. The spectrum is of independent electrons on a finer mesh, with the empty bands raised by HSE06's shift. Tauc's line is fitted where α is 30,000 to 200,000 per cm, and no gap is given where it ends well below the cells' lowest transitions. The index is at 633 nm, from ε∞ in a finite field, with that spectrum's dispersion.", "check_against_measurements": {"summary": "Against measurements on dense films and bulk glasses of oxides and oxynitrides, this method's mean error, and its root-mean-square error in a change, were: density 1% low and 5% (45 cases); Young's modulus 18% low and 21% (29 cases); index 1% high and 3% (34 cases); dielectric constant κ 3% low and 37% (76 cases); Tauc gap 13% low and 23% (31 cases, and 1 with no value). Over amorphous materials of all sorts, they were 1% high and 2% for 50 bond lengths, and 1% high and 13% for 53 coordination numbers. No formation energy or thermal conductivity was compared.", "properties": {"density": {"bar": "met", "least_change_taken_as_resolved": "12%"}, "Young's modulus": {"bar": "missed, with an error in a change of 21% (23% among films), against a bar of 11% and 64% for predicting no change", "least_change_taken_as_resolved": "26%"}, "refractive index": {"bar": "missed, with an error in a change of 4.1% among films, against a bar of 3.5% and 19% for predicting no change", "least_change_taken_as_resolved": "7%"}, "dielectric constant κ": {"bar": "missed, with an error in a change of 37% (45% among films), against a bar of 15% and 90% for predicting no change", "least_change_taken_as_resolved": "57%"}, "Tauc gap": {"bar": "missed, with an error in a change of 23%, against a bar of 9% and 39% for predicting no change", "least_change_taken_as_resolved": "26%"}, "mean bond length": {"bar": "missed, with an error in a change of 2.7% among films, against a bar of 2% and 22% for predicting no change", "least_change_taken_as_resolved": "4%"}, "mean coordination number": {"bar": "missed, with an error in a change of 13% (15% among films), against a bar of 10% and 69% for predicting no change", "least_change_taken_as_resolved": "17%"}}}, "atoms_in_the_cell": {"Mg": 7, "O": 65, "Si": 29}, "density_g_per_cm3": 2.371, "youngs_modulus_gpa": 81.523, "mean_coordination": 4.083, "mean_bond_length_angstrom": 1.706, "formation_energy_ev_per_atom": -2.953, "static_dielectric_constant": 4.479, "refractive_index": 1.501, "tauc_gap_ev": 6.647, "bulk_modulus_gpa": 49.265, "shear_modulus_gpa": 33.296, "electronic_dielectric_constant": 2.227, "hse06_gap_between_levels_at_gamma_ev": 5.882, "failures": [], "structure_from_the_learned_potential": {"cubic_cell_side_angstrom": 11.243, "positions_angstrom": {"Mg": [[9.687, 1.859, 10.301], [4.599, 6.877, 2.221], [5.191, 3.937, 1.375], [2.057, 7.459, 11.001], [7.054, 0.918, 0.263], [1.353, 6.202, 2.236], [4.55, 2.031, 10.443]], "O": [[4.708, 0.22, 3.023], [3.152, 5.406, 2.987], [2.638, 10.141, 2.272], [9.381, 8.067, 1.401], [10.316, 9.003, 7.931], [10.214, 0.461, 7.494], [2.975, 8.816, 7.94], [0.16, 2.435, 6.174], [9.982, 7.443, 10.136], [1.817, 11.201, 8.558], [7.596, 8.259, 10.582], [3.32, 1.304, 0.972], [2.918, 9.652, 5.501], [7.089, 1.208, 7.613], [5.227, 8.875, 9.735], [4.426, 4.325, 5.069], [5.149, 8.667, 6.495], [0.367, 10.146, 5.919], [3.452, 1.936, 8.939], [2.021, 4.106, 6.862], [8.342, 3.946, 2.319], [2.283, 4.488, 9.384], [1.16, 0.556, 11.069], [6.886, 7.514, 8.092], [7.628, 1.455, 5.009], [1.225, 8.076, 1.381], [4.159, 2.955, 2.886], [1.141, 8.684, 3.845], [7.38, 8.077, 5.429], [4.913, 10.074, 0.897], [8.975, 10.046, 5.995], [1.909, 5.643, 0.424], [6.58, 3.472, 6.286], [10.093, 1.729, 1.378], [5.649, 2.016, 1.13], [1.488, 3.107, 0.329], [7.822, 1.294, 2.37], [2.076, 3.286, 4.45], [9.014, 2.766, 6.842], [8.298, 5.924, 0.449], [10.696, 2.576, 8.884], [8.213, 6.451, 3.059], [7.762, 10.316, 3.804], [10.844, 6.286, 2.886], [8.408, 0.442, 9.992], [1.105, 1.453, 2.38], [5.916, 0.732, 9.938], [2.569, 1.534, 6.455], [6.1, 5.481, 1.92], [1.048, 7.477, 9.02], [8.144, 2.635, 0.095], [9.573, 8.406, 4.017], [4.554, 4.286, 7.713], [0.266, 9.656, 10.131], [1.267, 7.708, 6.301], [9.918, 0.754, 3.763], [5.919, 6.064, 6.202], [3.988, 3.869, 11.185], [11.238, 10.407, 2.138], [4.696, 8.597, 3.101], [4.193, 11.035, 7.399], [7.17, 10.008, 8.501], [3.031, 6.289, 7.737], [2.806, 9.653, 10.55], [3.947, 7.628, 0.426]], "Si": [[7.569, 2.214, 6.454], [3.0, 4.684, 7.977], [6.336, 7.577, 6.551], [10.303, 10.249, 6.862], [1.734, 1.63, 0.886], [9.624, 7.269, 2.854], [3.037, 0.87, 7.872], [1.7, 2.81, 5.977], [4.258, 9.957, 2.442], [8.27, 0.612, 3.817], [7.151, 0.324, 8.967], [10.388, 2.1, 7.412], [8.383, 9.156, 4.796], [6.753, 8.648, 9.244], [3.878, 9.573, 6.815], [10.931, 8.413, 9.284], [2.441, 4.304, 10.97], [7.727, 5.438, 1.921], [4.469, 1.527, 2.124], [1.234, 9.333, 2.354], [8.631, 2.537, 1.595], [1.573, 10.616, 10.034], [4.293, 9.065, 11.023], [8.81, 7.427, 0.033], [10.899, 0.717, 2.468], [2.054, 7.531, 7.701], [1.415, 9.055, 5.372], [5.396, 4.545, 6.342], [3.383, 4.068, 3.883]]}}, "structure_relaxed_by_dft": {"cubic_cell_side_angstrom": 11.234, "positions_angstrom": {"Mg": [[9.682, 1.887, 10.278], [4.582, 6.869, 2.218], [5.195, 3.933, 1.361], [2.055, 7.449, 10.99], [7.065, 0.918, 0.256], [1.347, 6.192, 2.225], [4.55, 2.02, 10.438]], "O": [[4.707, 0.216, 3.032], [3.144, 5.401, 2.979], [2.633, 10.141, 2.262], [9.355, 8.085, 1.416], [10.303, 8.995, 7.926], [10.202, 0.461, 7.507], [2.98, 8.799, 7.939], [0.163, 2.401, 6.151], [9.979, 7.442, 10.146], [1.811, 11.189, 8.538], [7.591, 8.27, 10.579], [3.326, 1.299, 0.974], [2.916, 9.655, 5.507], [7.076, 1.216, 7.606], [5.224, 8.876, 9.72], [4.415, 4.316, 5.063], [5.149, 8.658, 6.491], [0.359, 10.138, 5.915], [3.442, 1.932, 8.942], [2.013, 4.087, 6.85], [8.332, 3.954, 2.326], [2.266, 4.47, 9.373], [1.162, 0.558, 11.062], [6.886, 7.505, 8.09], [7.619, 1.447, 5.006], [1.226, 8.066, 1.374], [4.16, 2.955, 2.88], [1.143, 8.687, 3.84], [7.38, 8.063, 5.43], [4.914, 10.06, 0.902], [8.959, 10.052, 5.99], [1.907, 5.64, 0.419], [6.579, 3.474, 6.27], [10.089, 1.737, 1.387], [5.652, 2.012, 1.123], [1.492, 3.103, 0.343], [7.818, 1.296, 2.367], [2.069, 3.279, 4.433], [9.011, 2.76, 6.835], [8.287, 5.934, 0.462], [10.715, 2.587, 8.868], [8.197, 6.461, 3.07], [7.745, 10.299, 3.794], [10.827, 6.278, 2.871], [8.411, 0.461, 9.975], [1.109, 1.447, 2.39], [5.91, 0.718, 9.935], [2.588, 1.528, 6.439], [6.087, 5.482, 1.921], [1.047, 7.471, 9.014], [8.141, 2.646, 0.095], [9.576, 8.406, 4.027], [4.545, 4.268, 7.706], [0.27, 9.649, 10.123], [1.273, 7.7, 6.292], [9.908, 0.744, 3.765], [5.902, 6.058, 6.201], [3.985, 3.863, 11.169], [11.226, 10.399, 2.123], [4.681, 8.582, 3.108], [4.201, 11.025, 7.408], [7.177, 10.002, 8.49], [3.023, 6.269, 7.73], [2.809, 9.655, 10.538], [3.943, 7.621, 0.419]], "Si": [[7.564, 2.214, 6.444], [2.988, 4.663, 7.97], [6.334, 7.566, 6.55], [10.288, 10.244, 6.861], [1.738, 1.623, 0.894], [9.613, 7.273, 2.86], [3.038, 0.868, 7.865], [1.7, 2.791, 5.957], [4.253, 9.946, 2.446], [8.258, 0.604, 3.812], [7.147, 0.326, 8.955], [10.389, 2.096, 7.402], [8.375, 9.149, 4.796], [6.751, 8.645, 9.235], [3.881, 9.566, 6.818], [10.92, 8.406, 9.278], [2.437, 4.298, 10.96], [7.714, 5.446, 1.933], [4.475, 1.522, 2.126], [1.231, 9.327, 2.346], [8.626, 2.546, 1.598], [1.575, 10.612, 10.023], [4.292, 9.06, 11.009], [8.801, 7.436, 0.044], [10.89, 0.715, 2.469], [2.054, 7.516, 7.695], [1.414, 9.053, 5.368], [5.386, 4.537, 6.335], [3.378, 4.062, 3.872]]}}, "run_times": ["melt and quench on the learned potential PET-MAD-S 1.6 (with VASP's single points, to correct its pressure), 6 runs (99 to 101 atoms): 4,911 to 7,705 s each on 4 vCPUs (AMD EPYC).", "r²SCAN+rVV10 relaxation in VASP, 6 runs (99 to 101 atoms): 241 to 731 s each on 16 vCPUs (AMD EPYC, Intel Xeon).", "r²SCAN response to a field in VASP, 4 runs (99 to 101 atoms): 830 to 1,248 s each on 16 vCPUs (AMD EPYC).", "r²SCAN+rVV10 force constants in VASP, 4 runs (99 to 101 atoms): 425 to 629 s each on 16 vCPUs (AMD EPYC).", "r²SCAN+rVV10 elastic constants in VASP, 6 runs (99 to 101 atoms): 661 to 1,110 s each on 16 vCPUs (AMD EPYC, Intel Xeon).", "HSE06 levels in VASP, 4 runs (99 to 101 atoms): 116 to 220 s each on 16 vCPUs (AMD EPYC, Intel Xeon).", "r²SCAN optical spectrum in VASP, 4 runs (99 to 101 atoms): 326 to 605 s each on 16 vCPUs (AMD EPYC, Intel Xeon).", "r²SCAN response to a field in VASP (again, by damped steps, as the Born charges had missed their sum rule), 2 runs (101 atoms): 1,341 to 1,586 s each on 16 vCPUs (AMD EPYC)."]}